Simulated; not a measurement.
{"formula": "Cs2Y2PuS6", "space_group": "C2/m", "property": "electric field gradients and quadrupole couplings", "method": {"name": "r²SCAN+rVV10", "program": "dft", "known_error": "In our tests on 74 crystals, none a known magnet or with a U, 83 quadrupole couplings lay typically 10% from the measured ones, but small ones can be far off, and in four salts with nearly degenerate d orbitals Fe's Mössbauer splittings were mostly 1.6 to 3 times too large."}, "notes": ["The gradients are for atoms at rest. Vzz is the tensor's principal value of largest size. A coupling is the size of eQVzz/h, for the isotope's tabulated quadrupole moment Q (Stone, IAEA, INDC(NDS)-0833, 2021). A site's number counts its element's sites in the structure's order.", "Spin–orbit coupling is left out, which can move the gradients at and beside Pu. In our tests it moved some heavy elements' by next to nothing, and Bi's in Bi₂Se₃ by over half.", "The remaining notes are on the crystal's structure and ground state.", "A partly filled 5f shell has several states in r²SCAN, and a calculation can end in one that is up to 0.1 eV per atom above the lowest, with another gap and another ranking of the magnetic orders.", "r²SCAN puts the filled 5f levels of plutonium too high and the empty ones too low, so the real gap may be much wider than r²SCAN's.", "r²SCAN+rVV10 can choose the wrong magnetic order, or give one to a crystal that really has none."], "caution": "The crystal's structure or ground state is in some doubt; see the notes after the results.", "values": {"sites": {"Cs": {"Vzz_1e21_V_per_m2": -13.3, "asymmetry": 0.05, "isotope": "133Cs", "quadrupole_coupling_size_MHz": 1.1, "highest_NQR_line_MHz": 0.236}, "Y": {"Vzz_1e21_V_per_m2": 2.7, "asymmetry": 0.19}, "Pu": {"Vzz_1e21_V_per_m2": null}, "S1": {"Vzz_1e21_V_per_m2": 1.02, "asymmetry": 0.43, "Vzz_axis": "at 43° to its shortest bond (to Pu)", "isotope": "33S", "quadrupole_coupling_size_MHz": 1.72, "highest_NQR_line_MHz": 0.885}, "S2": {"Vzz_1e21_V_per_m2": 1.19, "asymmetry": 0.52, "isotope": "33S", "quadrupole_coupling_size_MHz": 2.0, "highest_NQR_line_MHz": 1.05}}}, "structure": {"cell": {"a": 6.93, "b": 12.049, "c": 8.497, "beta": 106.26}, "sites": [["Cs", "4g", 0, 0.1685, 0], ["Y", "4h", 0, 0.3335, 0.5], ["Pu", "2c", 0, 0, 0.5], ["S", "4i", 0.2663, 0, 0.3216], ["S", "8j", 0.2238, 0.1647, 0.6783]], "relaxed_in": "r²SCAN+rVV10", "starting_structure": "a calculated one from the Alexandria database"}, "ground_state": {"method": "r²SCAN+rVV10", "program": "dft", "energy_above_hull_meV_per_atom": 8, "magnetic_order": "antiferromagnetic"}, "notes_on_the_results": {"notes": ["In 10²¹ V/m², Vzz comes out as −22.8 (asymmetry 0.73) at Pu. That isn't given as a value, since the f shell may be partly filled, and this calculation can't be relied on for which of its orbitals are filled.", "By Löwdin's projections, S1's p orbital along the axis of Vzz holds 1.55 electrons, and the two across it 1.58 each on average; S2's p orbital along the axis of Vzz holds 1.53 electrons, and the two across it 1.59 each on average. These counts move charge from anions to cations, so they compare only between sites with like neighbours, and to about 0.03 electron. In our tests an imbalance of under 0.2 electron followed the gradient poorly.", "The gradients are those of the magnetic state, whose order, uneven filling of the orbitals or slight distortion can give a site a gradient or an asymmetry that the structure's symmetry forbids. Where it makes a site's atoms differ, the largest is given. Vzz runs from +1.02 to +1.19 at S2. An NQR line leaves out the hyperfine field of that order, which would split it.", "The remaining notes are on the crystal's structure and ground state.", "The ground state's moments on plutonium are the spins alone, without the orbital moments that spin–orbit coupling brings. The real moments on plutonium, and their order, may be quite different, or they may vanish.", "In its magnetic order, a distortion strains the crystal by up to 0.4% and shifts atoms by up to 0.01 Å, which is averaged out in the structure that is given."]}, "run_times": {"this_property": ["r²SCAN+rVV10 single point with electric field gradients (22 atoms, 72 k-points, spin-polarised): 68 s on 16 vCPUs (AMD EPYC).", "r²SCAN+rVV10 single point (22 atoms, 72 k-points, spin-polarised): 79 s on 16 vCPUs (AMD EPYC).", "Together these used 39 vCPU-minutes."]}}